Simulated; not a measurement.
{"formula": "EuCl2", "space_group": "Pnma", "property": "dielectric response", "method": {"name": "r²SCAN+rVV10 finite displacements for the vibrations and the Born charges, by forces and Berry phases, and HSE06 perturbation theory for the electronic permittivity, at 0 K, in its magnetic order", "program": "dft", "known_error": "In our tests of this method on magnetic insulators in which HSE06 gave a value, most of them with a U, the electronic permittivity was typically 5% from the measured one (12 crystals, whose mean errors reached 10%), and the static one typically 7% (15, many measured at room temperature, whose mean errors reached 21%)."}, "notes": ["Perturbation theory here doesn't take r²SCAN with spin, so the electronic permittivity is HSE06's, on the same structure. In our tests HSE06's electronic permittivity was 5% below the measured one in MnO, but 20 and 51% above it in two compounds of Eu.", "The indices and the reflectance, at normal incidence, hold well below the gap and above the vibrations, and the polarisability is by Clausius and Mossotti's relation. A single permittivity is a mean over directions, and the single index and the reflectance follow from the mean electronic permittivity. The principal indices are listed lowest first, and the birefringence is their spread.", "Tensors have x along a and y in the plane of a and b, and a Born tensor is that of the atom at its site's listed position, with a row for each direction of the field. An element's sites are numbered in the structure's order.", "The listed frequencies are harmonic, at Γ and transverse, with each degenerate set given once. Stability away from Γ wasn't calculated.", "The remaining notes are on the crystal's structure and ground state.", "r²SCAN can make the volume of a compound of divalent Eu 5% too small.", "Going by its formulas, the lowest mixture of competing phases holds more trivalent Eu than the crystal does. r²SCAN binds that ion too weakly, and so puts the crystal too low against that mixture, by up to about 30 meV per atom.", "r²SCAN puts europium's filled 4f states too high, so the real gap may be much wider than r²SCAN's.", "r²SCAN+rVV10 can choose the wrong magnetic order, or give one to a crystal that really has none."], "caution": "Some of these results are doubtful; see the notes after them.", "values": {"static_permittivity": 10.3, "electronic_permittivity": 3.44, "ionic_permittivity": 6.85, "refractive_index": 1.85, "principal_refractive_indices": [1.851, 1.854, 1.86], "birefringence": 0.01, "reflectance_below_the_gap": 0.09, "electronic_polarisability_Å3_per_formula_unit": 7.87, "static_permittivity_tensor": [[10.6, 0, 0], [0, 9.21, 0], [0, 0, 11.0]], "electronic_permittivity_tensor": [[3.42, 0, 0], [0, 3.44, 0], [0, 0, 3.46]], "born_charges_e": [{"site": "Eu", "mean": 2.57, "tensor": [[2.54, 0, -0.02], [0, 2.55, 0], [-0.1, 0, 2.62]]}, {"site": "Cl1", "mean": -1.32, "tensor": [[-1.34, 0, 0.02], [0, -1.4, 0], [0.07, 0, -1.22]]}, {"site": "Cl2", "mean": -1.25, "tensor": [[-1.2, 0, -0.08], [0, -1.15, 0], [-0.12, 0, -1.4]]}], "infrared_active_frequencies_cm-1": [50, 76, 116, 122, 133, 135, 143, 180, 191, 201, 216, 227], "permittivity_that_each_adds": [1.1, 1.13, 0.66, 1.84, 0.04, 1.22, 0.57, 0.01, 0.08, 0.0, 0.19, 0.0], "other_optical_frequencies_cm-1": [41, 52, 58, 61, 78, 91, 116, 131, 132, 133, 139, 145, 149, 171, 178, 193, 204, 213, 218, 218, 227], "highest_polar_longitudinal_frequency_cm-1": 246}, "structure": {"cell": {"a": 7.447, "b": 4.435, "c": 8.902}, "sites": [["Eu", "4c", 0.2496, 0.25, 0.118], ["Cl", "4c", 0.0248, 0.25, 0.8334], ["Cl", "4c", 0.1435, 0.25, 0.4291]], "relaxed_in": "r²SCAN+rVV10", "starting_structure": "a calculated one from the Materials Project"}, "ground_state": {"method": "r²SCAN+rVV10", "program": "dft", "energy_above_hull_meV_per_atom": 0, "magnetic_order": "ferromagnetic"}, "notes_on_the_results": {"notes": ["Of the 6.85 that the ions add to the mean permittivity, 1.84 comes from the vibration at 122 cm⁻¹ (kinetic energy 73% Cl and 27% Eu), 1.22 from that at 135 cm⁻¹ (56% Cl and 44% Eu) and 1.13 from that at 76 cm⁻¹ (53% Eu and 47% Cl). The lowest vibration that adds 0.1 or more is at 50 cm⁻¹ (66% Eu and 34% Cl), and adds 1.10. The polar vibrations' mean frequency, weighted by what each adds and taken over inverse squares, is 86 cm⁻¹.", "The lowest optical vibration's kinetic energy is 83% Eu and 17% Cl, and the highest one's 98% Cl.", "Where the gap without exact exchange is narrow or closed, as it is here, HSE06's electronic permittivity can be far off.", "The structure's symmetry forbids piezoelectricity.", "For comparison, the crystal was relaxed again and calculated wholly in PBEsol, with a U of 8.8 eV on Eu, without dispersion forces. Its volume there is 0.1% larger. Its gap on the k-mesh is then 4.34 eV. That gives a mean electronic permittivity of 3.69 and a static one of 11.9, with the lowest vibration at 35 cm⁻¹. That relaxation, and any run in PBEsol with phonons or Berry phases, count in this record's times, but not in its values."]}, "run_times": {"this_property": ["r²SCAN+rVV10 finite-difference Γ-point phonons with their ground state (12 atoms, 90 k-points, spin-polarised): 3.5 min on 16 vCPUs (AMD EPYC).", "r²SCAN+rVV10 single point with Berry-phase polarisation, 13 runs (12 atoms, 225 k-points, spin-polarised): 16 to 55 s each on 16 vCPUs (AMD EPYC), summing to 8.2 min.", "HSE06 single point (12 atoms, 45 k-points, spin-polarised): 38 s on 16 vCPUs (AMD EPYC).", "HSE06 DFPT permittivity and Born charges with their ground state (12 atoms, 45 k-points, further k-points of its own for the field's response, spin-polarised): 5.2 min on 32 vCPUs (AMD EPYC).", "PBEsol+U single point, 2 runs (12 atoms, spin-polarised): 14 s (45 k-points) and 29 s (144 k-points) on 4 vCPUs (AMD EPYC).", "PBEsol+U relaxation (12 atoms, 45 k-points, spin-polarised, 4 steps): 23 s on 4 vCPUs (AMD EPYC).", "PBEsol+U single point with band energies (12 atoms, 144 k-points, bands at 70 k-points, spin-polarised): 20 s on 16 vCPUs (AMD EPYC).", "PBEsol+U single point with band energies (12 atoms, 144 k-points, bands at 16 k-points, spin-polarised): 33 s on 4 vCPUs (AMD EPYC).", "PBEsol+U DFPT Γ-point phonons, permittivity and Born charges with their ground state (12 atoms, 45 k-points, further k-points of its own for the field's response, spin-polarised): 64 s on 16 vCPUs (AMD EPYC).", "Together these used 6.5 vCPU-hours."]}}